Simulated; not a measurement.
{"formula": "Ba2Ca2OSe2F2", "space_group": "I4/mmm", "property": "electric field gradients and quadrupole couplings", "method": {"name": "r²SCAN", "program": "dft", "known_error": "In our tests on 74 crystals, 83 quadrupole couplings of various elements lay typically 10% from the measured ones, and within 25% four times in five, though small ones can be far off."}, "notes": ["The gradients are for atoms at rest. Vzz is the tensor's principal value of largest size. A coupling is the size of eQVzz/h, for the isotope's tabulated quadrupole moment Q (Stone, IAEA, INDC(NDS)-0833, 2021).", "The remaining notes are on the crystal's structure and ground state.", "The gap in r²SCAN is typically 20 to 30% too narrow, by our tests."], "structure": {"cell": {"a": 4.557, "c": 19.308}, "sites": [["Ba", "4e", 0, 0, 0.1783], ["Ca", "4c", 0, 0.5, 0], ["O", "2a", 0, 0, 0], ["Se", "4e", 0, 0, 0.3973], ["F", "4d", 0, 0.5, 0.25]], "relaxed_in": "r²SCAN", "starting_structure": "a calculated one from the Open Quantum Materials Database"}, "values": {"sites": {"Ba": {"Vzz_1e21_V_per_m2": 5.91, "asymmetry": 0.0, "isotope": "137Ba", "quadrupole_coupling_size_MHz": 33.7, "highest_NQR_line_MHz": 16.9}, "Ca": {"Vzz_1e21_V_per_m2": -7.34, "asymmetry": 0.02, "isotope": "43Ca", "quadrupole_coupling_size_MHz": 7.24, "highest_NQR_line_MHz": 1.55}, "O": {"Vzz_1e21_V_per_m2": 3.44, "asymmetry": 0.0, "Vzz_axis": "along c", "isotope": "17O", "quadrupole_coupling_size_MHz": 2.13, "highest_NQR_line_MHz": 0.638}, "Se": {"Vzz_1e21_V_per_m2": -2.49, "asymmetry": 0.0}, "F": {"Vzz_1e21_V_per_m2": -0.51, "asymmetry": 0.0}}}, "ground_state": {"method": "r²SCAN", "program": "dft", "energy_above_hull_meV_per_atom": 80, "magnetic_order": "none"}, "notes_on_the_results": {"notes": ["By Löwdin's projections, O's p orbital along the axis of Vzz holds 1.65 electrons, and the two across it 1.71 each on average. These counts move charge from anions to cations, so they compare only between sites with like neighbours, and to about 0.03 electron. In our tests an imbalance of under 0.2 electron followed the gradient poorly."]}, "run_times": {"this_property": ["r²SCAN single point with electric field gradients (9 atoms, 243 k-points): 8 s on 4 vCPUs (AMD EPYC).", "r²SCAN single point (9 atoms, 243 k-points): 10 s on 4 vCPUs (AMD EPYC).", "Together these used 72 vCPU-seconds."]}}